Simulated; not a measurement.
{"material": "amorphous SiO₂/largely crystalline HfO₂ with an oxide layer of 75% Sn and 25% Sr", "family": "dipole layers between amorphous silica and largely crystalline hafnia", "design": {"dopant": "Sr", "codopant": "Sn", "share": 75}, "added_cations_1e14_per_cm2": {"Sn": 5.44, "Sr": 1.81}, "method": "Learned potentials made this structure. NEP89 quenched the two films, and PET-MAD relaxed them, and then, with every mass set to 25 u, melted the middle of the stack at 5000 K, held it at 3200 K for 4.5 ps, cooled it to 1400 K in 9 ps and then to 100 K, and relaxed it. r²SCAN at 500 eV (PAW, Γ point, dipole correction) then relaxed it for up to 12 steps, towards 0.12 eV/Å. Atoms tagged 0 stayed where the potentials put them, and those tagged 2 moved as one body. The undoped stacks' and crystalline oxides' values were calculated beforehand in the DFT code, with the same PAW files. A threshold shift is the vacuum step of a blank, which is the same stack with a layer of HfO₂, less this stack's.", "check_against_measurements": "This method missed its check: for six elements, differences between mean shifts were 0.32 V off, where 0.25 was allowed and predicting no change gives 0.44. That supports a large change's direction, and not its size. The other quantities are unchecked. No measured shift was compared for Sn. Measured with Sr alone, in other stacks: the most negative of five caps of unknown dose (Kirsch et al., Applied Physics Letters, 2008), whose shifts were 0.25 to 0.6 V in size (Sivasubramani et al., VLSI Symposium 2007).", "limits": "There is no silicon channel, gate metal or fixed charge, and the layer was put at the interface by hand. The potentials have no explicit long-range electrostatics. PET-MAD's energies favour large dipoles more than r²SCAN's do, so it probably exaggerates differences between layers. The slab's free faces can set its gap. The melt's height is fixed by an assumed volume for each oxide, which the added thickness mostly repeats.", "note": "This is one small glass. Its step scatters from glass to glass by 0.6 to 1.2 V, depending on the layer, so only the mean of many is a prediction. A state's shares are as the DFT code divides it among the atoms, and another division would give other shares.", "zero_of_the_shifts": "The blank only adds HfO₂ to HfO₂, which should shift nothing, yet its vacuum step lies 0.26 ± 0.05 V from that of the stack with no layer, for an unknown cause. So the zero of these shifts is unsure by about that much, and those from the blank were mostly more negative than the measured ones.", "threshold_shift_of_all_cells_V": {"mean": -0.288, "standard_error": 0.073, "cells": 123, "mean_from_the_stack_with_no_layer": -0.022}, "r2SCAN": {"vacuum_step_hafnia_less_silica_eV": -1.673, "slab_gap_eV": 2.549, "highest_filled_state_shares": {"Si": 0.04, "O": 0.95, "Hf": 0.0, "Sn": 0.0, "Sr": 0.01}, "lowest_empty_state_shares": {"Si": 0.03, "O": 0.58, "Hf": 0.03, "Sn": 0.35, "Sr": 0.01}, "threshold_shift_V": 0.194, "largest_force_left_eV_per_angstrom": 1.368, "dopants": {"Sn": {"effective_coordination_number": 4.8, "oxygen_bond_angstrom": 2.017, "share_of_its_oxygens_on_Si": 0.5, "share_of_its_oxygens_on_Hf": 0.46}, "Sr": {"effective_coordination_number": 4.74, "oxygen_bond_angstrom": 2.558, "share_of_its_oxygens_on_Si": 0.58, "share_of_its_oxygens_on_Hf": 0.42}}, "Si_O_Si_bridges": 41, "oxygens_on_one_Si": 14, "O_O_bonds": 0}, "structure_from_the_learned_potentials": {"cell_angstrom": [10.5, 10.5, 29.0], "elements": "Si O Si O O O O O O Si O O Si O O O Si O O O Si O O O Si O O O O O Si O Si Si Si Si Si Si O O O O O Si Si O O O Si O O Si O Si Si O O Si O Si O O O O Si O O O O O Si O O Hf O O O O O O O O Hf Hf O Hf O O Hf O O O O O O O O O Hf Hf Hf Hf Hf Hf Hf O Hf O O O O O Hf Hf Hf Hf O O O Hf O O O Hf O O O Hf O O O O O Hf Hf O O O O Hf O Hf O O O Sn Sn O Sn Sn Sr O Sn O Sn O O O O O O O Sr O O O", "tags": "0010100110000100011111110000010100001110001101101101011001100100011011102112212211121121212121122212121112211112112122112222112222121221121212211111111111111111111111", "positions_angstrom": [[4.132, 8.754, 5.797], [2.688, 8.373, 5.095], [9.251, 9.756, 12.301], [7.721, 10.191, 6.158], [9.404, 8.173, 11.808], [3.812, 10.216, 6.405], [1.936, 1.716, 5.916], [4.089, 2.929, 10.111], [5.868, 8.65, 10.693], [5.612, 3.394, 6.509], [0.353, 2.418, 8.005], [10.269, 0.332, 6.512], [8.254, 7.881, 8.333], [9.221, 3.049, 10.149], [8.756, 3.938, 7.768], [3.432, 5.638, 8.215], [9.342, 2.672, 8.599], [1.899, 1.625, 10.632], [9.712, 9.704, 13.859], [6.51, 1.781, 10.112], [3.231, 7.683, 13.726], [6.341, 4.341, 10.53], [8.287, 3.646, 12.626], [1.66, 6.222, 9.981], [0.407, 1.832, 6.467], [3.043, 1.366, 8.185], [9.001, 9.326, 8.315], [4.945, 4.82, 6.086], [0.233, 7.231, 5.417], [3.804, 8.261, 12.309], [9.237, 6.753, 5.855], [3.574, 7.943, 9.574], [8.638, 3.799, 6.141], [2.546, 6.866, 8.84], [3.883, 5.871, 6.66], [1.753, 7.31, 5.943], [4.477, 7.841, 10.896], [7.366, 4.206, 13.901], [4.194, 0.323, 10.477], [9.83, 2.774, 5.64], [2.514, 5.866, 5.765], [5.71, 3.415, 8.113], [0.339, 3.029, 12.086], [0.876, 1.417, 11.903], [7.04, 8.724, 5.939], [8.158, 5.197, 14.852], [10.221, 0.338, 11.5], [8.46, 1.379, 8.121], [5.69, 3.118, 9.699], [5.985, 0.23, 14.538], [4.424, 7.41, 6.685], [8.768, 6.814, 11.209], [5.634, 8.903, 5.135], [6.135, 5.45, 11.699], [9.468, 3.818, 11.558], [9.16, 6.843, 7.478], [8.917, 5.226, 5.428], [3.292, 1.486, 9.808], [9.7, 5.442, 11.327], [3.354, 1.25, 6.617], [6.888, 8.104, 7.461], [7.392, 6.425, 11.971], [7.098, 3.296, 5.844], [4.581, 2.198, 6.105], [8.854, 0.055, 7.271], [1.591, 0.92, 13.249], [3.19, 10.486, 15.402], [1.863, 7.658, 7.562], [4.806, 6.234, 11.186], [5.95, 4.783, 13.169], [6.765, 1.443, 15.285], [8.114, 7.74, 5.192], [9.09, 1.56, 23.85], [6.58, 1.755, 18.619], [7.952, 5.031, 20.087], [6.281, 1.557, 23.901], [9.091, 5.062, 23.848], [7.95, 8.458, 20.19], [1.351, 3.308, 22.089], [3.846, 8.558, 23.851], [5.57, 3.689, 18.885], [0.092, 6.622, 17.947], [1.199, 8.465, 18.044], [10.385, 10.306, 23.477], [6.693, 8.526, 16.447], [3.818, 3.101, 19.747], [3.841, 1.564, 23.846], [3.261, 2.08, 17.752], [7.718, 1.559, 22.378], [2.664, 1.367, 20.298], [3.882, 6.807, 21.892], [10.317, 8.7, 19.48], [9.096, 8.56, 23.851], [5.082, 1.348, 19.825], [2.174, 10.209, 18.365], [3.838, 5.062, 23.852], [6.28, 5.058, 23.902], [3.876, 3.315, 21.892], [6.671, 5.091, 17.941], [5.135, 6.808, 23.477], [6.567, 8.465, 18.518], [2.469, 5.06, 22.376], [9.359, 3.415, 19.782], [9.276, 6.767, 19.632], [3.943, 7.034, 19.823], [6.601, 3.309, 22.088], [10.388, 6.809, 23.473], [2.462, 4.757, 16.64], [4.792, 9.579, 17.85], [7.453, 10.374, 18.539], [0.009, 5.098, 19.925], [9.127, 3.307, 21.894], [1.551, 5.191, 18.365], [1.317, 1.546, 18.685], [7.718, 5.059, 22.377], [3.849, 10.183, 19.66], [9.13, 10.307, 21.893], [1.031, 5.059, 23.899], [7.966, 6.786, 18.037], [9.113, 10.398, 19.743], [1.03, 1.558, 23.905], [6.287, 8.56, 23.903], [6.604, 10.308, 22.085], [5.13, 3.309, 23.475], [5.21, 8.677, 20.086], [7.738, 10.302, 12.013], [6.606, 6.81, 22.091], [5.138, 10.307, 23.476], [1.354, 10.309, 22.089], [3.88, 10.305, 21.894], [2.624, 6.997, 18.241], [9.13, 6.81, 21.891], [0.102, 3.261, 17.826], [2.473, 8.56, 22.377], [2.467, 1.559, 22.378], [3.167, 5.166, 20.096], [10.42, 1.624, 20.159], [1.357, 6.81, 22.083], [0.936, 1.415, 15.87], [10.381, 3.307, 23.477], [10.013, 0.558, 17.979], [7.722, 8.559, 22.378], [1.037, 8.557, 23.9], [2.637, 8.565, 20.285], [1.784, 8.325, 13.896], [2.945, 1.915, 15.83], [6.119, 0.061, 10.947], [6.745, 2.854, 14.536], [9.579, 2.025, 16.676], [3.905, 5.032, 15.325], [2.477, 4.74, 11.497], [4.264, 7.893, 14.968], [5.031, 9.51, 15.843], [3.624, 3.209, 14.549], [1.09, 10.019, 14.678], [8.203, 7.172, 9.745], [8.056, 3.192, 17.978], [8.359, 1.107, 15.51], [5.993, 1.578, 16.708], [7.92, 1.728, 20.232], [3.153, 6.007, 13.714], [5.6, 5.099, 16.293], [8.801, 7.488, 15.654], [1.895, 3.41, 19.289], [0.503, 8.895, 16.256], [5.527, 6.548, 18.694]]}, "structure_after_r2SCAN": {"cell_angstrom": [10.5, 10.5, 29.0], "elements": "Si O Si O O O O O O Si O O Si O O O Si O O O Si O O O Si O O O O O Si O Si Si Si Si Si Si O O O O O Si Si O O O Si O O Si O Si Si O O Si O Si O O O O Si O O O O O Si O O Hf O O O O O O O O Hf Hf O Hf O O Hf O O O O O O O O O Hf Hf Hf Hf Hf Hf Hf O Hf O O O O O Hf Hf Hf Hf O O O Hf O O O Hf O O O Hf O O O O O Hf Hf O O O O Hf O Hf O O O Sn Sn O Sn Sn Sr O Sn O Sn O O O O O O O Sr O O O", "tags": "0010100110000100011111110000010100001110001101101101011001100100011011102112212211121121212121122212121112211112112122112222112222121221121212211111111111111111111111", "positions_angstrom": [[4.132, 8.754, 5.797], [2.688, 8.373, 5.095], [9.214, 9.781, 11.988], [7.721, 10.191, 6.158], [9.43, 8.179, 11.591], [3.812, 10.216, 6.405], [1.936, 1.716, 5.916], [4.054, 3.002, 10.049], [5.803, 8.807, 10.557], [5.612, 3.394, 6.509], [0.353, 2.418, 8.005], [10.269, 0.332, 6.512], [8.254, 7.881, 8.333], [9.106, 3.034, 10.146], [8.756, 3.938, 7.768], [3.432, 5.638, 8.215], [9.342, 2.672, 8.599], [1.807, 1.872, 10.538], [9.509, 9.766, 13.575], [6.379, 1.813, 10.237], [2.811, 7.628, 13.218], [6.376, 4.413, 10.443], [8.109, 3.691, 12.671], [1.614, 6.294, 9.969], [0.407, 1.832, 6.467], [3.043, 1.366, 8.185], [9.001, 9.326, 8.315], [4.945, 4.82, 6.086], [0.233, 7.231, 5.417], [3.7, 8.328, 12.07], [9.237, 6.753, 5.855], [3.541, 8.042, 9.402], [8.638, 3.799, 6.141], [2.546, 6.866, 8.84], [3.883, 5.871, 6.66], [1.753, 7.31, 5.943], [4.46, 7.961, 10.694], [6.875, 4.074, 13.721], [3.998, 0.404, 10.58], [9.83, 2.774, 5.64], [2.514, 5.866, 5.765], [5.71, 3.415, 8.113], [0.132, 3.032, 12.086], [0.765, 1.507, 11.741], [7.04, 8.724, 5.939], [7.491, 4.724, 15.032], [10.288, 0.318, 11.261], [8.46, 1.379, 8.121], [5.674, 3.142, 9.697], [5.607, 0.14, 13.314], [4.424, 7.41, 6.685], [8.726, 6.822, 11.128], [5.634, 8.903, 5.135], [6.087, 5.593, 11.518], [9.279, 3.819, 11.553], [9.16, 6.843, 7.478], [8.917, 5.226, 5.428], [3.247, 1.562, 9.792], [9.58, 5.414, 11.298], [3.354, 1.25, 6.617], [6.888, 8.104, 7.461], [7.372, 6.501, 11.98], [7.098, 3.296, 5.844], [4.581, 2.198, 6.105], [8.854, 0.055, 7.271], [1.428, 1.041, 13.129], [2.871, 10.404, 14.837], [1.863, 7.658, 7.562], [4.83, 6.373, 10.925], [5.718, 4.939, 12.952], [6.32, 1.206, 14.325], [8.114, 7.74, 5.192], [8.498, 1.168, 23.004], [6.01, 1.319, 17.783], [7.412, 4.649, 19.147], [5.689, 1.165, 23.054], [8.499, 4.67, 23.002], [7.381, 8.06, 19.391], [0.759, 2.917, 21.243], [3.254, 8.166, 23.005], [5.082, 3.268, 17.936], [-0.426, 6.287, 17.233], [0.792, 8.028, 17.466], [9.793, 9.915, 22.631], [6.243, 8.366, 15.637], [3.322, 2.721, 18.858], [3.249, 1.173, 23.0], [2.869, 1.78, 16.915], [7.127, 1.167, 21.532], [2.135, 1.001, 19.448], [3.29, 6.416, 21.046], [9.769, 8.356, 18.735], [8.505, 8.168, 23.005], [4.569, 0.979, 19.058], [1.67, 9.854, 17.585], [3.246, 4.67, 23.006], [5.688, 4.666, 23.056], [3.284, 2.924, 21.046], [6.267, 4.726, 17.014], [4.543, 6.417, 22.631], [6.021, 8.08, 17.771], [1.878, 4.668, 21.53], [8.811, 3.03, 18.97], [8.719, 6.41, 18.844], [3.463, 6.581, 18.974], [6.009, 2.917, 21.242], [9.796, 6.417, 22.627], [1.748, 4.216, 15.78], [4.32, 9.285, 17.173], [6.932, 9.982, 17.763], [-0.527, 4.716, 19.189], [8.535, 2.916, 21.048], [0.948, 4.762, 17.611], [0.81, 1.19, 17.779], [7.126, 4.667, 21.531], [3.319, 9.822, 18.896], [8.538, 9.915, 21.047], [0.44, 4.668, 23.053], [7.452, 6.532, 17.228], [8.6, 10.054, 18.911], [0.439, 1.166, 23.058], [5.696, 8.168, 23.057], [6.013, 9.916, 21.239], [4.539, 2.917, 22.629], [4.654, 8.258, 19.338], [7.786, 10.346, 11.618], [6.014, 6.418, 21.245], [4.546, 9.915, 22.63], [0.762, 9.917, 21.243], [3.289, 9.914, 21.048], [2.161, 6.492, 17.376], [8.539, 6.418, 21.045], [-0.546, 3.09, 17.068], [1.882, 8.168, 21.531], [1.875, 1.168, 21.532], [2.618, 4.752, 19.27], [9.887, 1.249, 19.279], [0.765, 6.419, 21.237], [0.506, 1.216, 15.432], [9.789, 2.916, 22.631], [9.384, 0.267, 17.108], [7.131, 8.167, 21.532], [0.446, 8.166, 23.054], [2.07, 8.114, 19.388], [1.379, 8.313, 13.186], [2.378, 1.908, 14.969], [5.902, 0.15, 11.216], [6.01, 2.744, 13.943], [9.012, 1.8, 15.913], [3.246, 4.937, 14.701], [2.323, 4.5, 11.162], [3.611, 7.739, 14.636], [4.593, 9.395, 15.204], [3.144, 3.2, 13.715], [0.86, 9.815, 14.337], [8.09, 7.103, 9.694], [7.47, 2.69, 17.114], [7.937, 1.119, 14.456], [5.546, 0.834, 15.729], [7.34, 1.368, 19.382], [2.649, 5.977, 13.118], [4.906, 4.896, 15.608], [8.437, 7.393, 15.066], [1.37, 3.0, 18.438], [0.164, 8.515, 15.674], [5.076, 6.162, 17.916]]}, "run_times": ["melt and quench of 2 cells with the learned potential PET-MAD, 64 runs (166 atoms): 2,169 to 5,450 s each on 4 vCPUs (AMD EPYC, Intel Xeon).", "r²SCAN relaxation, 127 runs (166 atoms): 110 to 1,096 s each on 16 vCPUs (AMD EPYC, Intel Xeon).", "HSE06 single point, 4 runs (166 atoms): 696 to 1,161 s each on 16 vCPUs (Intel Xeon)."]}